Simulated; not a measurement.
{"material": "amorphous SiO₂/largely crystalline HfO₂ with an oxide layer of 75% Eu and 25% U", "family": "dipole layers between amorphous silica and largely crystalline hafnia", "design": {"dopant": "Eu", "codopant": "U", "share": 25}, "added_cations_1e14_per_cm2": {"Eu": 5.44, "U": 1.81}, "method": "Learned potentials made this structure. NEP89 quenched the two films, and PET-MAD relaxed them, and then, with every mass set to 25 u, melted the middle of the stack at 5000 K, held it at 3200 K for 4.5 ps, cooled it to 1400 K in 9 ps and then to 100 K, and relaxed it. r²SCAN in VASP at 420 eV (PAW, Γ point, dipole correction) then relaxed it for up to 12 steps, towards 0.12 eV/Å. Atoms tagged 0 stayed where the potentials put them, and those tagged 2 moved as one body. A threshold shift is the vacuum step of a blank, which is the same stack with a layer of HfO₂, less this stack's. The learned potential is poor for open 4f shells, so it melted Y in place of Eu, and only the DFT relaxation tells the two apart. There Eu is trivalent, with its 4f electrons held in the core, so their levels are left out of the gap. Our DFT code has no PAW file of Eu, Gd or Yb with 4f in the core, so VASP calculated these cells. The undoped ones are our DFT code's.", "check_against_measurements": "This method missed its check: for six elements, differences between mean shifts were 0.32 V off, where 0.25 was allowed and predicting no change gives 0.44. That supports a large change's direction, and not its size. The other quantities are unchecked. No measured shift was compared for Eu. No measured shift was compared for U.", "limits": "There is no silicon channel, gate metal or fixed charge, and the layer was put at the interface by hand. The potentials have no explicit long-range electrostatics. PET-MAD's energies favour large dipoles more than r²SCAN's do, so it probably exaggerates differences between layers. The slab's free faces can set its gap. The melt's height is fixed by an assumed volume for each oxide, which the added thickness mostly repeats.", "note": "This is one small glass. Its step scatters from glass to glass by 0.6 to 1.2 V, depending on the layer, so only the mean of many is a prediction. A state's shares are of its weight inside VASP's PAW spheres, and another division would give other shares.", "zero_of_the_shifts": "The blank only adds HfO₂ to HfO₂, which should shift nothing, yet its vacuum step lies 0.26 ± 0.05 V from that of the stack with no layer, for an unknown cause. So the zero of these shifts is unsure by about that much, and those from the blank were mostly more negative than the measured ones.", "threshold_shift_of_all_cells_V": {"mean": -0.337, "standard_error": 0.071, "cells": 123, "mean_from_the_stack_with_no_layer": -0.099}, "r2SCAN": {"vacuum_step_hafnia_less_silica_eV": -2.239, "slab_gap_eV": 1.831, "highest_filled_state_shares": {"O": 0.86, "Si": 0.0, "Hf": 0.04, "Eu": 0.1, "U": 0.01}, "lowest_empty_state_shares": {"O": 0.07, "Si": 0.0, "Hf": 0.01, "Eu": 0.01, "U": 0.91}, "threshold_shift_V": 0.874, "largest_force_left_eV_per_angstrom": 0.655, "dopants": {"Eu": {"effective_coordination_number": 5.64, "oxygen_bond_angstrom": 2.31, "share_of_its_oxygens_on_Si": 0.36, "share_of_its_oxygens_on_Hf": 0.71}, "U": {"effective_coordination_number": 4.41, "oxygen_bond_angstrom": 2.022, "share_of_its_oxygens_on_Si": 0.45, "share_of_its_oxygens_on_Hf": 0.36}}, "Si_O_Si_bridges": 39, "oxygens_on_one_Si": 18, "O_O_bonds": 0}, "structure_from_the_learned_potentials": {"cell_angstrom": [10.5, 10.5, 30.0], "elements": "O O O O O Si Si O Si Si Si Si O O O O O O Si O O O Si O Si Si O Si Si O O O O O O Si O O O O Si O O O O Si Si Si O O O Si Si Si O O O O O O O Si O O O Si O O Si Si O O Hf O O O Hf Hf O O O O Hf O O Hf O O Hf O Hf O O O Hf O O O O O Hf Hf O O O O O O O Hf O O O O O O O Hf Hf Hf Hf O O O O O Hf O O Hf Hf O O Hf Hf O O Hf Hf O Hf Hf O O O O O O O Eu U O Eu O U O Eu O O O O Eu O O Eu O Eu", "tags": "00011101110100101100001110110011101000110001010010101100001001111000111112211211212111211122221112222112222221121112112221112222221211211211122111111111111111111111111", "positions_angstrom": [[0.65, 7.372, 8.82], [7.923, 1.244, 9.049], [8.606, 9.774, 6.036], [1.058, 4.055, 18.384], [1.994, 0.326, 11.934], [7.538, 7.044, 10.193], [7.054, 9.508, 6.478], [6.317, 8.027, 10.564], [8.178, 2.834, 9.373], [7.643, 8.222, 14.25], [3.577, 5.791, 7.411], [8.324, 1.615, 17.101], [9.646, 9.429, 8.343], [1.666, 3.479, 5.484], [8.965, 7.767, 10.321], [0.365, 2.667, 7.582], [0.383, 3.622, 12.481], [4.335, 4.131, 10.707], [6.63, 6.561, 7.214], [2.725, 1.775, 7.105], [2.504, 6.864, 6.812], [7.392, 6.573, 8.658], [2.894, 2.535, 14.902], [10.499, 0.637, 13.782], [6.739, 5.742, 12.696], [6.426, 0.661, 8.786], [5.638, 0.8, 10.182], [9.9, 2.718, 11.592], [10.016, 9.482, 6.775], [9.395, 3.806, 5.711], [8.71, 7.972, 15.483], [7.516, 5.81, 11.261], [4.414, 9.032, 12.076], [0.58, 0.2, 6.592], [2.731, 3.593, 13.683], [1.262, 1.297, 7.595], [8.175, 3.65, 8.024], [7.003, 2.709, 5.785], [4.181, 1.819, 12.416], [3.925, 6.883, 10.547], [0.353, 3.848, 6.435], [1.536, 0.612, 9.024], [5.041, 6.431, 7.502], [1.872, 9.194, 14.062], [3.737, 4.37, 6.665], [4.975, 7.705, 11.442], [5.783, 1.675, 6.094], [3.136, 2.977, 6.1], [10.478, 1.38, 10.916], [4.432, 2.27, 5.367], [9.385, 3.456, 10.237], [7.929, 3.869, 6.438], [3.329, 5.38, 10.443], [1.086, 0.289, 10.582], [6.676, 9.743, 8.051], [6.801, 7.912, 6.309], [5.627, 1.62, 7.728], [6.175, 0.134, 5.652], [2.723, 5.422, 16.565], [0.434, 5.36, 7.052], [0.163, 8.031, 6.359], [10.172, 8.443, 9.522], [0.507, 9.288, 10.592], [6.393, 4.22, 13.123], [10.471, 6.548, 16.844], [0.928, 6.899, 7.265], [2.892, 5.455, 8.842], [7.207, 5.324, 6.327], [1.502, 0.166, 13.503], [1.609, 4.567, 12.993], [6.865, 3.238, 10.304], [2.168, 5.276, 11.628], [0.923, 4.658, 16.385], [1.466, 0.156, 22.62], [10.21, 8.261, 24.63], [6.759, 6.608, 20.961], [6.904, 7.686, 19.288], [3.213, 1.572, 23.104], [6.501, 1.418, 13.498], [1.166, 9.03, 19.441], [6.715, 0.203, 24.575], [1.699, 1.503, 18.978], [10.211, 6.821, 23.107], [7.919, 0.819, 18.505], [6.574, 4.139, 20.692], [8.552, 4.958, 20.576], [4.962, 7.936, 22.817], [3.224, 6.583, 21.02], [1.671, 0.17, 20.441], [8.082, 1.008, 15.629], [4.963, 9.409, 24.205], [8.474, 5.407, 22.621], [3.213, 0.203, 24.576], [8.46, 7.933, 22.819], [10.433, 2.559, 19.144], [4.905, 6.944, 19.035], [8.512, 3.31, 19.355], [6.709, 8.262, 24.633], [4.962, 2.687, 22.813], [6.714, 5.452, 24.576], [4.963, 4.158, 24.204], [1.535, 5.14, 20.535], [3.475, 9.52, 20.262], [10.216, 5.452, 24.58], [3.213, 5.454, 24.578], [3.214, 8.263, 24.631], [8.474, 0.156, 22.621], [1.465, 5.406, 22.621], [10.215, 0.201, 24.578], [8.455, 0.679, 13.678], [3.814, 7.45, 14.826], [8.463, 2.684, 22.818], [6.227, 8.725, 14.774], [10.134, 0.964, 20.657], [1.642, 6.431, 19.052], [1.462, 7.934, 22.82], [10.171, 6.451, 20.938], [2.99, 7.885, 19.191], [3.211, 6.823, 23.106], [6.71, 6.823, 23.107], [1.463, 9.408, 24.206], [1.122, 5.507, 14.259], [6.34, 9.462, 20.129], [7.165, 2.788, 17.126], [4.968, 0.16, 22.62], [10.215, 3.012, 24.628], [8.463, 9.407, 24.206], [6.711, 3.013, 24.629], [1.466, 2.684, 22.816], [1.465, 4.158, 24.205], [8.217, 0.042, 20.355], [3.215, 3.012, 24.63], [8.664, 8.785, 19.582], [4.886, 5.308, 20.393], [6.712, 1.574, 23.105], [10.423, 3.896, 20.771], [8.385, 6.112, 18.871], [8.466, 4.158, 24.205], [4.902, 0.386, 20.499], [6.733, 1.424, 20.913], [6.52, 2.833, 19.105], [10.214, 1.571, 23.104], [4.964, 5.408, 22.619], [4.892, 1.577, 18.885], [4.308, 2.633, 15.707], [5.403, 6.623, 12.6], [5.173, 4.258, 18.541], [8.245, 9.273, 13.189], [9.269, 4.524, 15.82], [10.258, 7.452, 18.933], [5.561, 2.51, 11.552], [3.22, 1.386, 21.093], [3.262, 3.051, 18.108], [3.216, 4.1, 20.2], [8.247, 6.092, 16.324], [2.666, 0.994, 14.386], [4.712, 6.592, 16.543], [9.837, 2.072, 17.301], [3.08, 8.133, 17.265], [6.848, 7.387, 17.259], [6.48, 5.203, 15.871], [6.337, 3.003, 15.038], [8.63, 2.26, 12.455], [1.816, 2.856, 16.078], [4.297, 9.436, 14.072], [7.664, 6.59, 13.788], [1.809, 7.478, 15.369]]}, "structure_after_r2SCAN": {"cell_angstrom": [10.5, 10.5, 30.0], "elements": "O O O O O Si Si O Si Si Si Si O O O O O O Si O O O Si O Si Si O Si Si O O O O O O Si O O O O Si O O O O Si Si Si O O O Si Si Si O O O O O O O Si O O O Si O O Si Si O O Hf O O O Hf Hf O O O O Hf O O Hf O O Hf O Hf O O O Hf O O O O O Hf Hf O O O O O O O Hf O O O O O O O Hf Hf Hf Hf O O O O O Hf O O Hf Hf O O Hf Hf O O Hf Hf O Hf Hf O O O O O O O Eu U O Eu O U O Eu O O O O Eu O O Eu O Eu", "tags": "00011101110100101100001110110011101000110001010010101100001001111000111112211211212111211122221112222112222221121112112221112222221211211211122111111111111111111111111", "positions_angstrom": [[0.65, 7.372, 8.82], [7.923, 1.244, 9.049], [8.606, 9.774, 6.036], [0.821, 4.339, 18.33], [1.936, 0.459, 11.9], [7.533, 7.124, 10.16], [7.054, 9.508, 6.478], [6.336, 8.156, 10.5], [8.18, 2.834, 9.359], [7.631, 8.449, 14.111], [3.577, 5.791, 7.411], [8.345, 2.016, 16.945], [9.646, 9.429, 8.343], [1.666, 3.479, 5.484], [8.97, 7.805, 10.328], [0.365, 2.667, 7.582], [0.609, 3.524, 12.251], [4.317, 4.241, 10.751], [6.63, 6.561, 7.214], [2.725, 1.775, 7.105], [2.504, 6.864, 6.812], [7.392, 6.573, 8.658], [2.819, 2.667, 14.826], [10.443, 0.801, 13.761], [6.653, 5.901, 12.649], [6.426, 0.661, 8.786], [5.641, 0.844, 10.191], [9.943, 2.721, 11.515], [10.016, 9.482, 6.775], [9.395, 3.806, 5.711], [8.662, 8.198, 15.39], [7.475, 5.918, 11.253], [4.323, 9.181, 11.903], [0.58, 0.2, 6.592], [2.801, 3.758, 13.629], [1.262, 1.297, 7.595], [8.175, 3.65, 8.024], [7.003, 2.709, 5.785], [4.095, 1.904, 12.347], [3.956, 6.986, 10.409], [0.353, 3.848, 6.435], [1.536, 0.612, 9.024], [5.041, 6.431, 7.502], [1.738, 9.313, 13.974], [3.737, 4.37, 6.665], [4.951, 7.862, 11.312], [5.783, 1.675, 6.094], [3.136, 2.977, 6.1], [10.308, 1.267, 10.902], [4.432, 2.27, 5.367], [9.434, 3.442, 10.164], [7.929, 3.869, 6.438], [3.326, 5.496, 10.423], [1.039, 0.295, 10.556], [6.676, 9.743, 8.051], [6.801, 7.912, 6.309], [5.627, 1.62, 7.728], [6.175, 0.134, 5.652], [2.418, 5.424, 16.499], [0.434, 5.36, 7.052], [0.163, 8.031, 6.359], [10.187, 8.449, 9.52], [0.56, 9.264, 10.589], [6.29, 4.383, 13.054], [10.199, 6.549, 16.665], [0.928, 6.899, 7.265], [2.892, 5.455, 8.842], [7.207, 5.324, 6.327], [1.427, 0.304, 13.457], [1.618, 4.618, 12.894], [6.874, 3.281, 10.269], [2.185, 5.472, 11.627], [0.526, 4.626, 16.226], [1.251, 0.498, 22.399], [9.995, 8.603, 24.409], [6.524, 7.007, 20.765], [6.673, 8.05, 19.082], [2.998, 1.914, 22.883], [6.468, 1.544, 13.323], [0.965, 9.373, 19.27], [6.5, 0.544, 24.354], [1.378, 1.798, 18.803], [9.996, 7.163, 22.886], [8.398, 1.143, 18.344], [6.331, 4.533, 20.544], [8.333, 5.325, 20.388], [4.747, 8.277, 22.596], [2.994, 6.959, 20.817], [1.476, 0.505, 20.26], [8.115, 1.35, 15.502], [4.748, 9.75, 23.984], [8.258, 5.749, 22.4], [2.997, 0.545, 24.356], [8.244, 8.275, 22.598], [10.146, 2.862, 19.073], [4.683, 7.322, 18.886], [8.253, 3.675, 19.208], [6.494, 8.603, 24.412], [4.747, 3.028, 22.592], [6.499, 5.793, 24.355], [4.748, 4.5, 23.983], [1.29, 5.453, 20.312], [3.288, 9.903, 19.979], [10.0, 5.794, 24.359], [2.998, 5.795, 24.357], [2.998, 8.605, 24.41], [8.258, 0.497, 22.4], [1.25, 5.747, 22.4], [10.0, 0.543, 24.357], [8.427, 0.856, 13.575], [3.694, 7.49, 14.718], [8.248, 3.026, 22.597], [6.232, 9.03, 14.582], [9.95, 1.352, 20.635], [1.421, 6.761, 18.863], [1.247, 8.276, 22.599], [9.952, 6.773, 20.713], [2.75, 8.228, 19.012], [2.996, 7.165, 22.885], [6.495, 7.164, 22.886], [1.248, 9.75, 23.985], [0.915, 5.43, 14.15], [6.156, 9.907, 19.711], [6.993, 2.933, 17.081], [4.752, 0.501, 22.399], [9.999, 3.353, 24.407], [8.248, 9.749, 23.985], [6.496, 3.354, 24.408], [1.25, 3.026, 22.596], [1.25, 4.499, 23.984], [8.07, 0.369, 20.193], [3.0, 3.354, 24.409], [8.436, 9.056, 19.584], [4.651, 5.7, 20.236], [6.497, 1.916, 22.884], [10.174, 4.222, 20.624], [8.122, 6.43, 18.678], [8.251, 4.499, 23.984], [4.714, 0.732, 20.281], [6.566, 1.762, 20.681], [6.26, 3.264, 18.969], [9.999, 1.912, 22.883], [4.749, 5.75, 22.398], [4.719, 1.97, 18.735], [4.193, 2.78, 15.681], [5.346, 6.822, 12.521], [4.973, 4.688, 18.351], [8.3, 9.442, 13.041], [8.901, 4.73, 15.489], [10.032, 7.81, 18.649], [5.5, 2.581, 11.467], [3.018, 1.724, 20.876], [2.994, 3.383, 17.922], [3.024, 4.477, 20.069], [8.029, 6.324, 16.172], [2.601, 1.122, 14.326], [4.425, 6.583, 16.55], [9.73, 2.843, 17.042], [2.776, 8.302, 17.082], [6.641, 7.642, 17.067], [6.272, 5.371, 15.774], [6.259, 3.148, 14.924], [8.696, 2.491, 12.498], [1.63, 2.962, 15.896], [4.195, 9.533, 13.96], [7.563, 6.78, 13.759], [1.605, 7.492, 15.178]]}, "run_times": ["melt and quench of 2 cells with the learned potential PET-MAD, 64 runs (167 atoms): 3,577 to 6,317 s each on 4 vCPUs (AMD EPYC, Intel Xeon).", "r²SCAN relaxation in VASP, 128 runs (167 atoms): 1,064 to 16,756 s each on 16 vCPUs (AMD EPYC, Intel Xeon).", "HSE06 single point in VASP, 4 runs (167 atoms): 1,799 to 2,546 s each on 16 vCPUs (AMD EPYC)."]}